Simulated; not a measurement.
{"formula": "Na3Mn2US6", "space_group": "C2/m", "property": "magnetic ordering temperature, exchange couplings and magnons", "method": {"name": "r²SCAN fit to collinear orders' energies, with a classical Monte Carlo", "program": "The DFT code and UppASD 6.0.2", "known_error": "On insulators in our tests, it came within a quarter of the measured ordering temperature for 8 of 17, and was mostly too high."}, "notes": ["These values belong to the calculated collinear order, which may well not be the real one, and another order would have others.", "The couplings are from the energies of collinear orders, with the relaxed crystal held. 23 runs were made, in cells of up to 24 atoms. The k-meshes have 18 to 36 points.", "The Curie–Weiss temperature is much rougher than an ordering temperature, and can have the wrong sign where couplings compete.", "For Cr, Mn, Fe and Ni, r²SCAN's couplings are about 1.2 to 2.2 times too strong (judging by Alaei et al., arXiv:2504.15764). Classical spins order too low, which partly hides that in the temperature.", "The remaining notes are on the crystal's structure and ground state.", "A partly filled 5f shell has several states in r²SCAN, and a calculation can end in one that is up to 0.1 eV per atom above the lowest, with another gap and another ranking of the magnetic orders.", "The ground state's moments on uranium are the spins alone, without the orbital moments that spin–orbit coupling brings. The real moments on uranium, and their order, may be quite different, or they may vanish.", "r²SCAN puts the filled 5f levels of uranium too high and the empty ones too low, so the real gap may be much wider than r²SCAN's.", "With spin–orbit coupling a gap in r²SCAN is usually too narrow, so it needn't be nearer the real one than the gap without.", "r²SCAN can choose the wrong magnetic order, or give one to a crystal that really has none."], "caution": "Some of these results are doubtful; see the notes after them.", "values": {"curie_temperature_K": null}, "structure": {"cell": {"a": 6.548, "b": 11.342, "c": 6.959, "beta": 108.25}, "sites": [["Na", "2a", 0, 0, 0], ["Na", "4g", 0, 0.3325, 0], ["Mn", "4h", 0, 0.1666, 0.5], ["U", "2d", 0, 0.5, 0.5], ["S", "4i", 0.2381, 0, 0.7194], ["S", "8j", 0.2407, 0.3324, 0.7198]], "relaxed_in": "r²SCAN", "starting_structure": "a calculated one from the Alexandria database"}, "ground_state": {"method": "r²SCAN", "program": "dft", "energy_above_hull_meV_per_atom": 0, "magnetic_order": "ferrimagnetic", "kind_of_order_is_decided_in_this_method": false}, "notes_on_the_results": {"notes": ["Because of the f moments of U, none of the figures below is given as a value.", "They are fitted to E = −Σ J e·e over pairs of unit vectors, so a positive J favours parallel spins. There are 14 couplings, out to 7.6 Å, which take in those of longer bonds. Of the couplings, 7 are too small to tell from none, and taken as none. The fit has no separate term for 2 bonds within that reach, the shortest at 7.56 Å, so their couplings are either missing or taken in by others. The fit misses the energies by 0.26 meV per spin, where those energies span 28 meV per spin. The spins are Mn 5.0 and U 1.0 μB, by the orders' net moments. Spin–orbit coupling is left out, and the functional describes the f moments of U badly, so what follows may be far from the truth.", "The chief couplings in meV, each with the first atom's number of such neighbours and how their spins lie: Mn–Mn −4.19 (1 at 3.78 Å, opposed), −3.91 (2 at 3.78 Å, opposed), −0.25 (4 at 6.55 Å, parallel), −6.00 (2 at 7.56 Å, opposed); Mn–U +5.30 (2 at 3.78 Å, half opposed), +5.17 (1 at 3.78 Å, half opposed), +1.93 (1 at 7.56 Å, half opposed).", "All of one atom's couplings add up to: Mn +23.0, U 0.00 meV. In such a sum each counts as positive where it favours this order. In the model, parallel spins lie 4.2 meV per spin above this order, with the structure held.", "Cooled in UppASD, the model ends in a spiral or canted state, 2.2 meV per spin below this order. That gain is 22.1% of the cooled state's energy. In that state the Mn–U pairs at 3.78 Å that are opposed in this order have a mean cosine of +0.37, and the Mn–U pairs at 3.78 Å that are parallel in this order have a mean cosine of +0.37.", "In a classical Monte Carlo (UppASD) the cooled state orders at 37 K, against 89 K in mean field. That state isn't the collinear order that was calculated. In one direction its order has next to no stiffness, since its layers or chains are hardly coupled or since couplings cancel, and a lone layer or chain of such spins never quite orders. So the Monte Carlo's figure is only an estimate: the temperature at which the order spreads across the finite sample that was simulated, or across one of its layers. Whether and where the real crystal orders would depend on its anisotropy and on quantum fluctuations, which are left out. The Curie–Weiss temperature is −68 K for these classical spins. In a ferrimagnet the Curie–Weiss temperature describes only the susceptibility far above the transition, and says little about the transition itself.", "With the same couplings, quantum spins that all had one S would have mean-field and Curie–Weiss temperatures (S + 1)/S times as large as these classical ones. But the model's moments differ in size, and if the real spins do too, no such factor holds.", "The remaining notes are on the crystal's structure and ground state.", "The magnetic order is undecided, since the lowest states are too close to rank with confidence.", "The gap depends on the order: in r²SCAN and on the same k-points, another state, with opposed spins and no net moment, has a gap that is 0.05 eV wider."]}, "run_times": {"this_property": ["r²SCAN single point, 7 runs (spin-polarised): from 18 s (12 atoms, 36 k-points) to 62 s (24 atoms, 18 k-points) on 4 vCPUs (Intel Xeon), summing to 4.4 min.", "r²SCAN single point, 16 runs (24 atoms, spin-polarised): from 7 s (24 k-points) to 24 s (18 k-points) on 16 vCPUs, summing to 4.0 min.", "UppASD, classical Heisenberg Monte Carlo temperature scan with the model's ground state (3 spins and 17 couplings per cell, supercells of some thousands of spins): 43 s on 16 vCPUs (Intel Xeon).", "Together these used 92 vCPU-minutes."]}}